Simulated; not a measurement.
{"formula": "AgAu2Sn6", "space_group": "C2/m", "property": "relaxed structure and formation energy", "method": {"name": "r²SCAN", "program": "dft", "known_error": "On alloys and other crystals with few anions or none in our tests, it missed measured formation enthalpies by 0.05 eV per atom and volumes by 1.5% on average. Its competing phases and elements may have used any of our builds. Put on one zero, their energies agreed within 0.13 meV per atom in nine of ten, but about one magnetic run in fifty ended in another state."}, "notes": ["The values with spin–orbit coupling rest on a further run, with no atom moved. All the others leave it out.", "The hull is built from a list of measured and predicted phases of these elements, in the same method. Most of those were relaxed by a learned potential and then loosely by DFT, which in a few left the potential's cell as it was.", "In our tests the cohesive energies of 22 transition metals missed by 0.4 eV per atom on average, and a compound carries its elements' errors in proportion.", "The states at the Fermi level are averaged over about 0.1 eV.", "A label such as Sn1 counts that element's sites, in the structure's order.", "The formation energy is relative to fcc Ag, fcc Au and grey Sn.", "Our list of phases has no other structure of this formula, so none was compared.", "r²SCAN puts grey tin, the reference for Sn, about 0.1 eV per atom too far below white tin, the metal (against the real difference in Mehl et al., arXiv:2010.07168). So a metal's formation energy can be about 0.1 eV too high for each Sn atom, as our fit to measured intermetallics also finds, with a wide scatter. That changes its energy above the hull only where elemental Sn is a competing phase."], "caution": "Some of these results are doubtful; see the notes after them.", "values": {"formation_energy_eV_per_atom": 0.02, "energy_above_hull_meV_per_atom": 84, "cohesive_energy_eV_per_atom": 3.23, "band_gap_eV": 0.0, "states_at_fermi_level_per_eV_per_atom": 0.29, "unenhanced_sommerfeld_coefficient_mJ_per_K2_per_mol_of_atoms": 0.69, "density_g_per_cm3": 8.9, "volume_Å3_per_atom": 25.17, "magnetic_order": "none", "formation_energy_with_spin_orbit_eV_per_atom": 0.016, "band_gap_with_spin_orbit_eV": 0.0, "states_at_fermi_level_with_spin_orbit_per_eV_per_atom": 0.3, "dimensions_of_bonding": 3, "is_polar": false, "nearest_neighbours_Å": {"Au–Sn": 2.83, "Ag–Sn": 2.92}, "neighbours": {"Ag": "6 Sn (2 at 2.92 and 4 at 3.46 Å) and 4 Au at 2.93 Å", "Au": "6 Sn at 2.83 to 2.90 Å, 2 Ag at 2.93 Å and 1 Au at 3.11 Å", "Sn1": "1 Au at 2.83 Å and 6 Sn at 2.91 to 3.46 Å", "Sn2": "3 Au (2 at 2.84 and 1 at 2.90 Å), 1 Ag at 2.92 Å and 5 Sn (1 at 3.01, 2 at 3.46 and 2 at 3.47 Å)", "Sn3": "2 Au at 2.85 and 2.88 Å, 4 Sn (2 at 2.93, 1 at 3.01 and 1 at 3.22 Å) and 2 Ag at 3.46 Å"}, "lowest_mixture_of_other_formulas": [{"formula": "Au2Sn3", "space_group": "Pnma", "share_of_atoms": 0.556, "formation_energy_eV_per_atom": -0.115, "structure_is_from": "our own calculations"}, {"formula": "Sn", "share_of_atoms": 0.333}, {"formula": "Ag", "share_of_atoms": 0.111}], "energy_above_that_mixture_meV_per_atom": 84}, "structure": {"cell": {"a": 14.13, "b": 4.973, "c": 9.225, "beta": 135.66}, "sites": [["Ag", "2a", 0, 0, 0], ["Au", "4i", 0.3486, 0, 0.7874], ["Sn", "4i", 0.1201, 0, 0.723], ["Sn", "4i", 0.2808, 0, 0.4069], ["Sn", "4i", 0.4295, 0, 0.1726]], "relaxed_in": "r²SCAN", "before_relaxation": {"source": "a calculated one from the Alexandria database", "space_group": "C2/m", "cell": {"a": 12.047, "b": 4.572, "c": 10.141, "beta": 126.07}, "sites": [["Ag", "2a", 0, 0, 0], ["Au", "4i", 0.3182, 0, 0.735], ["Sn", "4i", 0.0607, 0, 0.7146], ["Sn", "4i", 0.3382, 0, 0.4617], ["Sn", "4i", 0.3737, 0, 0.0493]]}}, "notes_on_the_results": {"notes": ["DFT reaches this structure both by itself and after a learned potential has taken the relaxation's first steps. No distortion of lower symmetry was looked for, except any that an order of spins or orbitals brings, so the crystal may be unstable against one.", "The crystal's relaxation moved far from the starting structure.", "No lower state came from starting with parallel spins."]}, "run_times": {"relaxation_and_ground_state": ["The learned potential PET-MAD, first guess at the structure, which DFT may not use (9 atoms): 10 s on 4 vCPUs (AMD EPYC).", "r²SCAN single point, 3 runs (9 atoms): from 18 s (160 k-points, light settings) to 23 s (48 k-points, spin-polarised) on 4 vCPUs (Intel Xeon), summing to 60 s.", "r²SCAN single point, 3 runs (9 atoms): from 10 s (160 k-points, spin-polarised, light settings) to 14 s (400 k-points) on 16 vCPUs (Intel Xeon), summing to 35 s.", "r²SCAN relaxation, 5 runs (9 atoms): from 6 s (72 k-points, 2 steps) to 27 s (72 k-points, 10 steps) on 16 vCPUs, summing to 74 s.", "r²SCAN single point with band energies (9 atoms, 225 k-points, bands at 290 k-points): 24 s on 16 vCPUs (Intel Xeon).", "r²SCAN single point with density of states (9 atoms, 100 k-points, 800-point k-mesh for the density of states): 16 s on 16 vCPUs (Intel Xeon).", "r²SCAN+SOC single point with density of states (9 atoms, 100 k-points, 800-point k-mesh for the density of states): 30 s on 16 vCPUs (AMD EPYC).", "Together these used 52 vCPU-minutes."]}}